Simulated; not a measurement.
{"formula": "Na3PtIn3O8", "space_group": "R-3m", "property": "effective masses", "method": {"name": "r²SCAN without spin–orbit coupling or phonons, as the bare bands' conductivity masses, averaged over each edge's carriers at 300 K", "program": "The DFT code and BoltzTraP2 26.3.1"}, "notes": ["A carrier's mass is the harmonic mean over directions.", "The distance to the next band is the least at one k-point, among the states within 0.1 eV of the edge.", "Spin–orbit coupling on its heavy atoms can change the masses markedly.", "Spin–orbit coupling splits a degenerate valence top, and can make the holes' density-of-states mass lighter.", "Values are capped at 50 mₑ. A heavier mass is only rough, and the interpolation's noise can make it far too light.", "The remaining notes are on the crystal's structure and ground state.", "The gap of an oxide of Zn, Cd, In or tetravalent Sn in r²SCAN is often half the real one.", "With spin–orbit coupling a gap in r²SCAN is usually too narrow, so it needn't be nearer the real one than the gap without."], "caution": "Some of these results are doubtful; see the notes after them.", "values": {"electron_mass_mₑ": 0.39, "electron_masses_by_direction_mₑ": {"in the ab plane": 0.37, "along c": 0.44}, "electron_density_of_states_mass_mₑ": 0.39, "effective_density_of_conduction_states_at_300_K_per_cm3": 6.1e+18, "conduction_bottom_at": "Γ", "distance_to_the_next_conduction_band_eV": 1.15, "hole_mass_mₑ": 3.7, "hole_masses_by_direction_mₑ": {"in the ab plane": 2.5, "along c": "over 50"}, "hole_density_of_states_mass_mₑ": 9.8, "effective_density_of_valence_states_at_300_K_per_cm3": 7.7e+20, "valence_top_at": "Γ", "distance_to_the_next_valence_band_eV": 0.0}, "structure": {"cell": {"a": 6.431, "c": 16.249}, "sites": [["Na", "9d", 0.5, 0, 0.5], ["Pt", "3a", 0, 0, 0], ["In", "9e", 0.5, 0, 0], ["O", "6c", 0, 0, 0.2622], ["O", "18h", 0.1555, 0.8445, 0.0665]], "relaxed_in": "r²SCAN", "starting_structure": "a calculated one from the Alexandria database"}, "ground_state": {"method": "r²SCAN", "program": "dft", "energy_above_hull_meV_per_atom": 1, "magnetic_order": "none"}, "notes_on_the_results": {"notes": ["Holes, whose edge lies at Γ: 2.47 mₑ in the ab plane and 110 along c, with a harmonic mean of 3.66. Their density-of-states mass, with all bands and valleys, is 9.76 mₑ. Two bands meet at the edge, to within 5 meV."], "on_the_method": {"known_error": "We have no test on bands as narrow as its holes', whose masses depend strongly on the functional, and whose real carriers often hop as small polarons."}}, "run_times": {"this_property": ["r²SCAN single point with band energies (15 atoms, 4×4×4 k-mesh, bands at 40 k-points): 7 s on 4 vCPUs (AMD EPYC).", "r²SCAN single point with band energies, 4 runs (15 atoms, 4×4×4 k-mesh): from 8 s (bands at 131 k-points) to 15 s (bands at 203 k-points) on 16 vCPUs (Intel Xeon), summing to 48 s.", "BoltzTraP2, band interpolation and Boltzmann transport (15 atoms, 4 bands, 342 irreducible k-points): 5 s on 4 vCPUs (AMD EPYC).", "Together these used 14 vCPU-minutes."]}}